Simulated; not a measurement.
{"formula": "FeCl3", "space_group": "P312", "property": "refractive index and optical absorption", "method": {"name": "r²SCAN+U+rVV10 by independent particles, moved to HSE06's gap, without excitons, local fields, phonons or spin–orbit coupling", "program": "dft", "known_error": "We have no test on magnets, and in our tests on 54 other crystals with direct gaps over 1.2 eV, it missed the refractive index measured below the gap by 3% on average."}, "notes": ["In a magnet one shift for all transitions is crude, and those within an ion's own shell, which colour many such crystals, are missing. Local fields would lower the index and the absorption most for light polarised perpendicular to its layers. In our tests on four layered semiconductors, that index less the one within the layers was 0.2 to 0.6 too high, so a large birefringence may be half the real one, and a small one many times too small or of the wrong sign.", "The onsets share the error of HSE06's gap. In our tests on 44 magnetic insulators of 3d metals, HSE06 missed the measured gap, mostly an edge of absorption, by 0.7 eV on average, and was usually too wide.", "The remaining notes are on the crystal's structure and ground state.", "In our tests on five chlorides and bromides, the gap in r²SCAN with a U was up to 1.5 eV too narrow.", "r²SCAN+U+rVV10 can choose the wrong magnetic order, or give one to a crystal that really has none."], "structure": {"cell": {"a": 6.067, "c": 17.413}, "sites": [["Fe", "1a", 0, 0, 0], ["Fe", "1c", "1/3", "2/3", 0], ["Fe", "2g", 0, 0, 0.3324], ["Fe", "2i", "2/3", "1/3", 0.3326], ["Cl", "6l", 0.0219, 0.3336, 0.0785], ["Cl", "6l", 0.3331, 0.0199, 0.4107], ["Cl", "6l", 0.3337, 0.0225, 0.7462]], "relaxed_in": "r²SCAN+U+rVV10 (U = 2.5 eV on Fe)", "starting_structure": "a calculated one from the Open Quantum Materials Database"}, "values": {"refractive_index_at_long_wavelengths": 2.08, "electronic_permittivity": 4.31, "refractive_index_at_589_nm": 2.23, "refractive_index_at_589_nm_by_polarisation": {"across c": 2.28, "along c": 2.13}, "birefringence_at_long_wavelengths": 0.096, "birefringence_at_589_nm": 0.149, "abbe_number": 7.0, "onset_of_direct_absorption_at_1_per_μm_eV": 2.97, "onset_above_band_gap_eV": 0.12, "onset_of_direct_absorption_at_10_per_μm_eV": 3.11, "direct_absorption_at_589_nm_per_μm": 0, "efficiency_of_an_ideal_solar_cell_0.5_μm_thick_by_direct_absorption_percent": 4.8}, "ground_state": {"method": "r²SCAN+U+rVV10", "program": "dft", "energy_above_hull_meV_per_atom": 0, "magnetic_order": "antiferromagnetic"}, "notes_on_the_results": {"notes": ["Every transition is moved up by 0.73 eV, which makes the least direct gap 2.94 eV, as in HSE06. The band gap in HSE06 is 2.85 eV, and without phonons nothing is absorbed between the two.", "The transition across r²SCAN+U+rVV10's least direct gap is forbidden or nearly so: its Kane energy 2|p|²/m is under 0.01 eV. The first transition at that point whose mean Kane energy is 1 eV or more lies 0.96 eV higher.", "The polarisations' onsets lie close together: their spread, from where one reaches 1 per μm to where all do, is 0.07 eV.", "Up to 10 eV, the mean ε₂, smoothed by 0.1 eV, has peaks of 5.7 at 3.9 eV and 2.3 at 6.2 eV.", "Sunlight (AM1.5G) offers 2.7 mA/cm² above the band gap of 2.85 eV, of which a film 500 nm thick on a mirror, with no reflection at its front, absorbs 2.0 by direct transitions. With only the radiative loss of a perfect absorber with that gap, a film's efficiency would be 4.8%."]}, "run_times": {"this_property": ["HSE06 single point with band energies (48 atoms, 9 k-points, bands at 3 k-points, spin-polarised): 3.4 min on 32 vCPUs (AMD EPYC).", "r²SCAN+U+rVV10 single point with independent-particle optics (48 atoms, 48 k-points, 487 bands, k·p interpolation between the k-points, spin-polarised): 4.2 min on 16 vCPUs (AMD EPYC).", "r²SCAN+U+rVV10 single point with independent-particle optics (48 atoms, 48 k-points, 1 k-point for the optics, 140 empty bands, spin-polarised): 2.5 min on 16 vCPUs (AMD EPYC).", "Together these used 3.6 vCPU-hours."]}}